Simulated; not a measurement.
{"formula": "Nb2CrFe", "space_group": "P4/mmm", "property": "relaxed structure and formation energy", "method": {"name": "r²SCAN", "program": "dft", "known_error": "On magnetic metals in our tests, it missed measured formation enthalpies by 0.08 eV per atom and volumes by 2% on average. Its competing phases and elements may have used any of our builds. Put on one zero, their energies agreed within 0.13 meV per atom in nine of ten, but about one magnetic run in fifty ended in another state."}, "notes": ["A learned potential took the relaxation's first steps, and DFT finished it. No distortion of lower symmetry was looked for, except any that an order of spins or orbitals brings, so the crystal may be unstable against one.", "The hull is built from a list of measured and predicted phases of these elements, in the same method. Most of those were relaxed by a learned potential and then loosely by DFT, which in a few left the potential's cell as it was.", "In our tests the cohesive energies of 22 transition metals missed by 0.4 eV per atom on average, and a compound carries its elements' errors in proportion.", "The states at the Fermi level are averaged over about 0.1 eV.", "The formation energy is relative to bcc Nb, antiferromagnetic bcc Cr and ferromagnetic bcc Fe.", "r²SCAN puts the magnetic metals Cr, Fe and Co too low in energy beside many of their compounds, so one that has been made can seem unstable, most of all where that element is among its competing phases. In our tests, the formation energies of CoSb, Co₂P, Zr₂Co, HfCo₂, FeGe, FeSi and Cr₃Si lay about 0.1 to 0.2 eV per atom above measured ones, but those of Pt's alloys with Cr or Fe (CrPt₃, FePt, FePt₃ and Fe₃Pt) lay about as far below.", "r²SCAN can give a metal moments that are too large, or that the real one lacks, and can choose the wrong order."], "values": {"formation_energy_eV_per_atom": 0.098, "energy_above_hull_meV_per_atom": 113, "cohesive_energy_eV_per_atom": 5.16, "band_gap_eV": 0.0, "states_at_fermi_level_per_eV_per_atom": 0.73, "unenhanced_sommerfeld_coefficient_mJ_per_K2_per_mol_of_atoms": 1.71, "density_g_per_cm3": 8.3, "volume_Å3_per_atom": 14.69, "magnetic_order": "ferromagnetic", "kind_of_order_is_decided_in_this_method": true, "net_moment_μB_per_formula_unit": 1.21, "dimensions_of_bonding": 3, "is_polar": false, "nearest_neighbours_Å": {"Nb–Cr": 2.67, "Nb–Fe": 2.68}, "neighbours": {"Nb": "4 Cr at 2.67 Å, 4 Fe at 2.68 Å and 6 Nb (1 at 3.05, 1 at 3.07 and 4 at 3.10 Å)", "Cr": "8 Nb at 2.67 Å, 2 Fe at 3.06 Å and 4 Cr at 3.10 Å", "Fe": "8 Nb at 2.68 Å, 2 Cr at 3.06 Å and 4 Fe at 3.10 Å"}, "lowest_mixture_of_other_formulas": [{"formula": "Nb6Fe7", "space_group": "R-3m", "share_of_atoms": 0.464, "formation_energy_eV_per_atom": -0.033, "structure_is_from": "the Materials Project"}, {"formula": "Nb", "share_of_atoms": 0.286}, {"formula": "Cr", "share_of_atoms": 0.25}], "energy_above_that_mixture_meV_per_atom": 113}, "structure": {"cell": {"a": 3.098, "c": 6.121}, "sites": [["Nb", "2g", 0, 0, 0.2488], ["Cr", "1c", 0.5, 0.5, 0], ["Fe", "1d", 0.5, 0.5, 0.5]], "relaxed_in": "r²SCAN", "before_relaxation": {"source": "a calculated one from the Alexandria database", "space_group": "P4/mmm", "cell": {"a": 3.092, "c": 6.135}, "sites": [["Nb", "2g", 0, 0, 0.249], ["Cr", "1c", 0.5, 0.5, 0], ["Fe", "1d", 0.5, 0.5, 0.5]]}}, "notes_on_the_results": {"notes": ["Another structure of this formula, one built by analogy in space group Fm-3m, lies 19 meV per atom above the crystal."]}, "run_times": {"relaxation_and_ground_state": ["The learned potential PET-OMat, first guess at the structure, which DFT may not use (4 atoms): 7 s on 4 vCPUs (Intel Xeon).", "r²SCAN single point, 6 runs (spin-polarised): from 24 s (4 atoms, 144 k-points) to 3.5 min (8 atoms, 360 k-points, light settings) on 4 vCPUs (Intel Xeon), summing to 6.8 min.", "r²SCAN relaxation, 4 runs (4 atoms, spin-polarised): from 27 s (600 k-points, 5 steps) to 37 s (648 k-points, 6 steps) on 4 vCPUs (Intel Xeon), summing to 2.1 min.", "r²SCAN relaxation, 5 runs (spin-polarised): from 16 s (4 atoms, 3,584 k-points, 4 steps) to 40 s (8 atoms, 400 k-points, 6 steps) on 16 vCPUs (Intel Xeon), summing to 2.1 min.", "r²SCAN single point, 16 runs (light settings): from 10 s (4 atoms, 810 k-points) to 93 s (8 atoms, 392 k-points, spin-polarised) on 4 vCPUs (Intel Xeon), summing to 11 min.", "r²SCAN single point, 2 runs (16 atoms, spin-polarised, light settings): 36 s (200 k-points) and 53 s (256 k-points) on 16 vCPUs (Intel Xeon).", "r²SCAN single point with band energies (4 atoms, 3,584 k-points, bands at 325 k-points, spin-polarised): 19 s on 16 vCPUs (Intel Xeon).", "Together these used 2.4 vCPU-hours."]}}